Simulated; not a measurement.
{"material": "amorphous As₃₂Te₄₂Se₂₆", "nominal_atomic_percent": {"As": 32.0, "Se": 26.0, "Te": 42.0}, "how_its_cells_were_made": "A learned potential (a NEP) cooled 6 melts of about 100 atoms (starting temperature 1200 K) at 0.7 K/ps, under 0.3 GPa, and another, PET-MAD, annealed them. VASP, in r²SCAN+rVV10 without spin, then relaxed each glass's atoms and volume at 0 K. The melts were cooled under a load, which was chosen to bring six trial glasses near their measured densities. So fast a quench leaves more disorder than a real glass has, and the composition may really crystallise or unmix.", "cell": "Number 2 of 5. One cell's values scatter about the glass's.", "atoms_in_the_cell": {"As": 32, "Se": 26, "Te": 42}, "structure": {"method": "A learned potential's quench, last relaxed in r²SCAN+rVV10 by our DFT code.", "cubic_cell_side_angstrom": 14.648, "positions_angstrom": {"As": [[13.38, 10.94, 13.4], [0.04, 14.38, 14.61], [0.66, 9.97, 3.87], [8.39, 5.88, 13.21], [10.55, 8.52, 7.63], [8.8, 0.04, 7.57], [9.83, 4.04, 2.42], [1.92, 4.88, 2.53], [7.04, 4.93, 4.07], [6.09, 6.79, 7.05], [11.21, 12.84, 2.71], [1.28, 13.73, 7.22], [6.9, 11.6, 13.2], [12.36, 8.34, 5.89], [4.87, 3.14, 2.1], [4.23, 0.43, 12.17], [11.67, 0.82, 11.84], [6.92, 8.76, 8.35], [3.46, 10.15, 9.16], [11.18, 12.16, 13.25], [3.22, 1.71, 5.03], [14.47, 10.58, 7.16], [9.91, 9.84, 4.09], [5.39, 14.32, 7.68], [12.08, 3.15, 5.43], [3.96, 11.64, 11.14], [1.89, 11.69, 0.85], [8.11, 13.82, 13.16], [2.88, 6.2, 14.14], [14.52, 8.04, 0.71], [6.95, 9.08, 3.85], [14.12, 1.1, 11.21]], "Se": [[3.34, 13.83, 10.26], [4.77, 1.03, 3.29], [12.03, 11.02, 4.15], [8.98, 2.44, 7.23], [11.66, 14.42, 14.02], [14.62, 12.57, 5.6], [0.46, 5.85, 14.49], [2.69, 10.84, 2.96], [3.67, 6.4, 1.79], [9.11, 10.02, 6.42], [2.67, 3.05, 1.12], [10.89, 7.64, 4.12], [4.75, 12.22, 13.98], [0.55, 1.7, 13.3], [8.17, 5.96, 2.22], [11.3, 13.46, 10.52], [11.7, 10.18, 8.97], [0.31, 7.69, 3.07], [2.17, 14.09, 1.2], [9.21, 13.22, 3.93], [9.67, 2.86, 0.32], [1.01, 11.9, 8.82], [6.34, 11.38, 10.84], [7.07, 14.43, 5.92], [6.47, 11.32, 4.48], [8.22, 2.8, 3.69]], "Te": [[12.03, 3.36, 14.18], [8.52, 6.21, 10.57], [13.37, 4.94, 4.1], [5.43, 10.76, 7.42], [3.16, 8.8, 13.85], [12.44, 7.41, 12.41], [3.74, 6.23, 8.93], [3.62, 13.25, 5.98], [2.66, 2.58, 8.8], [10.83, 13.73, 6.22], [1.78, 9.13, 6.1], [3.16, 4.37, 4.85], [9.83, 2.54, 9.65], [13.67, 8.53, 9.38], [1.54, 6.41, 10.77], [9.95, 11.45, 0.84], [5.13, 8.27, 10.3], [13.92, 11.3, 1.3], [5.88, 9.25, 1.44], [6.13, 2.46, 14.47], [5.75, 12.08, 1.87], [11.63, 1.44, 3.42], [1.37, 9.0, 11.64], [11.9, 7.57, 0.56], [14.21, 1.97, 6.47], [11.39, 4.92, 10.71], [0.74, 0.97, 4.13], [5.14, 2.32, 7.56], [5.82, 5.37, 13.34], [8.53, 8.44, 13.9], [0.39, 12.74, 12.51], [13.37, 6.06, 6.66], [10.2, 9.06, 11.79], [6.75, 0.43, 11.29], [13.9, 3.56, 10.25], [7.37, 14.65, 0.89], [13.6, 2.37, 1.72], [7.53, 3.56, 10.99], [8.39, 5.91, 6.21], [3.58, 2.88, 11.36], [4.99, 7.59, 4.82], [12.5, 0.02, 8.47]]}}, "density": {"method": "The volume that VASP's r²SCAN+rVV10 gave after the learned potential's quench.", "known_error": "It was about 4% under the measured density in 32 chalcogenide glasses and films.", "g_per_cm3": 5.18}, "thermal_conductivity": {"method": "Calculated by the harmonic theory of Allen and Feldman, in r²SCAN+rVV10 without spin, by our plane-wave PAW DFT code. That relaxed the cell's atoms again at its volume, to 0.003 eV/Å, and found its force constants by perturbation theory, at 300 eV and Γ. They were interpolated to 4×4×4 wavevectors. The long-ranged forces of the Born charges are left out in this cell, where the filled and empty levels at that k-point, which may be a defect's, lie within 0.5 eV, and the levels there are smeared by 0.05 eV. A mode's diffusivity sums its couplings to the others by the heat flux, and we gave that sum's delta function a Gaussian's standard deviation of 0.31 meV, which is four spacings of the lower half of the modes. The modes have Bose–Einstein statistics, and the structure is frozen at every temperature. Anharmonicity, the long free paths of sound waves, any electrons' heat and a film's interfaces are left out.", "known_error": "It usually reads low, and it failed its check on changes. For about 35 chalcogenide glasses and films at room temperature, it gave a median of about 0.75 of the measured value, and 0.6 to 1.15 for eight in ten. Most bulk selenides read about 0.7, as did Ge₂Sb₂Te₅, the best-measured film, while one laboratory's films and two Te-rich glasses mostly read high. It followed the changes among bulk Ge–Ga–Se glasses, but among like tellurides it did worse than assuming none. Other temperatures are unchecked, and many such glasses soften or crystallise below 600 K.", "at_300_k_w_per_m_k": 0.142, "along_x_y_and_z_at_300_k_w_per_m_k": [0.133, 0.14, 0.153], "by_temperature_w_per_m_k": {"100 K": 0.133, "150 K": 0.138, "200 K": 0.14, "250 K": 0.141, "300 K": 0.142, "400 K": 0.142, "500 K": 0.143, "600 K": 0.143}}, "notes_on_the_results": {"remarks": ["One melt gave no relaxation. The relaxation stalled."]}, "run_times": ["r²SCAN+rVV10 relaxation, perturbation theory and Allen–Feldman sums in our DFT code (100 atoms): 1,211 s on 16 vCPUs (AMD EPYC)."]}